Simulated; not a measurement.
{"reaction": "YH3 + NH3 → YH2(NH2) + H2", "what": "Exchange of H in yttrium trihydride with NH3, in the gas", "ligands": {"NH2": "amido"}, "about": "Each species is calculated as one uncharged molecule in vacuum, in its lowest form found, whatever its form in a real solid, liquid or vapour. Molecules are chosen to fill series, and some have never been made.", "series": ["Exchange of H in MH3 with NH3, in the gas", "Exchange of X in YX3 with NH3, in the gas"], "method": {"program": "The DFT code, in Gaussian basis sets, with all electrons and scalar relativity (X2C).", "structures": "Shapes, conformers and spins were searched with the learned potential OrbMol-v2. The lowest few of each spin were then relaxed in PBE0-D3(BJ), which also gave the harmonic vibrations. That used x2c-TZVPPall on C and H, and the energies' basis on other atoms.", "energies": "Single points on those structures, each with a search for lower electronic states, in x2c-TZVPPall (quadruple zeta from K on) with added diffuse functions, and with no counterpoise correction. Open shells are unrestricted, and so is a singlet where that lowers it. Each species has the spin that is lowest in ωB97M-V, which is the main method. ωB97M(2) is a double hybrid.", "CCSD(T)": "On restricted Hartree–Fock orbitals, in x2c-TZVPPall, plus MP2's change on going to x2c-QZVPPall with added diffuse functions. Hf to Hg instead have cc-pwCVTZ-PP and cc-pwCVQZ-PP, with core potentials. The valence is correlated, with any shells just under it, and the rest is frozen. It isn't extrapolated to a complete basis.", "thermal_terms": "An ideal gas at 1 bar, of rigid rotors with PBE0-D3(BJ)'s unscaled harmonic vibrations. The entropy of modes under about 100 cm⁻¹ is damped by Grimme's formula. Only one conformer counts, so entropies and free energies of floppy molecules are rough. All the methods share these terms, and the spin–orbit shift.", "charges_and_bond_orders": "Intrinsic charges and spin populations come from the DFT code's own form of intrinsic atomic orbitals, and bond orders are Wiberg–Mayer indices in similar orbitals.", "spin_orbit_coupling": "Its shift is that of self-consistent two-component PBE0, in a triple-zeta basis with spin–orbit core potentials on heavy atoms. A light degenerate radical has its first-order lowering instead, and a free F, Cl or Br atom has its hydride's shift plus that lowering (an atom's from the DFT code's built-in PBE atom)."}, "check_against_measurements": "This reaction counts as unchecked, as the check had too few cases like it. On 30 measured exchange enthalpies (nearly all the mean, per ligand, of replacing all of a centre's halides, methyls or hydrides with HF or water), ωB97M-V is off by a mean of 5 kJ/mol (11%), and passes the marks that were set beforehand.", "check_of_the_search": "Of 139 random reactions that were searched again, with 2.5 times the effort and other random starts, 0 of 263 species and 2 of 32 saddles came out over 4 kJ/mol lower. The largest fall in a barrier was 41 kJ/mol (13%). The reaction enthalpies moved by a mean of 0.1 kJ/mol (0.04%). That leaves out 1 whose repeat hadn't ended.", "products_less_reactants": {"enthalpy_at_298_K_kJ_per_mol": {"ωB97M-V": -111.5, "PBE0-D3(BJ)": -110.3, "r²SCAN-D4": -119.0, "ωB97M(2)": -114.7, "CCSD(T)": -115.5}, "agreement": "The 5 values agree on its sign. They span 9 kJ/mol, or 8% of ωB97M-V's.", "its_parts_kJ_per_mol": {"ωB97M-V electronic energy": -101.5, "spin–orbit shift": 0.0, "PBE0-D3(BJ) zero-point energy": -12.5, "heating to 298 K": 2.5}, "PBE0-D3(BJ)_entropy_at_298_K_J_per_mol_K": -16, "ωB97M-V_Gibbs_energy_at_1_bar_kJ_per_mol": {"298 K": -107, "500 K": -104, "700 K": -102}, "D3(BJ)_dispersion's_part_of_PBE0's_value_kJ_per_mol": -2.0}, "barrier": {"path": "One step, in the reactant's spin, in which one molecule of the co-reactant binds to the centre, and passes a hydrogen to the leaving ligand's donor atom. No other mechanism was searched, and one may be faster. Any complex of the two reactants isn't calculated here. Where a Lewis acid meets a base such as NH3 or H2O, the barrier from their complex can be higher by 100 kJ/mol or more.", "search": "It's the lowest found in 16 tries with the learned potential OrbMol-v2, refined in PBE0-D3(BJ). It was followed downhill to both sides in PBE0-D3(BJ) too.", "check_against_measurements": "This kind of step is unchecked, as the check had no such case. A check on 9 measured activation energies (of β-hydride elimination from alkyls of B, Al and Ga, and of the decay of SiH4, Si2H6 and GeH4) missed its marks, as only 5 gave a saddle in PBE0. With ωB97M-V added for such saddles, 9 of the same cases give one, and ωB97M-V is off by a mean of 10 kJ/mol (6.3%), and most on Si2H6, whose saddle lies under its products. Its changes between like molecules are 83% off, and too few are clear for a verdict.", "notes": ["The saddle lies below the separate reactants, which first bind to each other."], "from_the_separate_reactants_to_the_saddle_without_tunnelling": {"enthalpy_at_298_K_kJ_per_mol": {"ωB97M-V": -72.4, "PBE0-D3(BJ)": -87.6, "r²SCAN-D4": -96.2, "ωB97M(2)": -75.2, "CCSD(T)": -76.1}, "agreement": "The 5 values agree on its sign. They span 24 kJ/mol, or 33% of ωB97M-V's.", "its_parts_kJ_per_mol": {"ωB97M-V electronic energy": -66.6, "spin–orbit shift": 0.0, "PBE0-D3(BJ) zero-point energy": 0.3, "heating to 298 K": -6.2}, "PBE0-D3(BJ)_entropy_at_298_K_J_per_mol_K": -140, "ωB97M-V_Gibbs_energy_at_1_bar_kJ_per_mol": {"298 K": -31, "500 K": -2, "700 K": 25}, "D3(BJ)_dispersion's_part_of_PBE0's_value_kJ_per_mol": -5.2}, "saddle_in_PBE0-D3(BJ)": {"imaginary_wavenumber_cm⁻¹": 1076, "breaking": [{"bond": "N–H", "length_Å": 1.388, "order": 0.36}, {"bond": "Y–H", "length_Å": 2.167, "order": 0.34}], "forming": [{"bond": "H–H", "length_Å": 1.014, "order": 0.47}, {"bond": "Y–N", "length_Å": 2.234, "order": 0.7}], "moving_hydrogen's_intrinsic_charge_e": 0.17, "centre's_intrinsic_charge_e": 1.19, "atoms_Å": "Y 0.000 0.000 0.000; H -1.422 -1.257 -0.591; H 1.794 -0.773 0.371; H -0.631 1.618 1.295; N -0.026 2.029 -0.934; H -0.425 2.037 0.395; H 0.765 2.657 -1.016; H -0.783 2.424 -1.480"}}, "rates": {"method": "Transition-state theory for this one path, with no tunnelling or recrossing, for a free precursor molecule in 100 Pa of the co-reactant. It's capped where the step or its reverse would outrun the collisions of hard spheres 5 Å across. Where the two bind by over about 90 kJ/mol, most of the precursor can be held as their complex, and reacts more slowly than this. It's the forward rate alone, in the high-pressure limit, so a small molecule at a reactor's pressure can be far slower, and a surface far faster. The rates aren't checked against measurements, and an error of 10 kJ/mol changes one 8-fold at 300 °C. The methods share their entropies, whose error can be tenfold too, and isn't in the spread.", "200 °C": "In every method it's at the cap that the reactants' meeting sets, 10^7.0 per s, so the energies don't limit it.", "300 °C": "In every method it's at the cap that the reactants' meeting sets, 10^7.0 per s, so the energies don't limit it.", "400 °C": "In every method it's at the cap that the reactants' meeting sets, 10^6.9 per s, so the energies don't limit it."}, "species": [{"species": "YH3", "name": "yttrium trihydride", "formula": "H3Y", "spin": "singlet", "starts_relaxed": {"by the learned potential": 16, "by DFT, until clearly higher": 3}, "in_PBE0-D3(BJ)": {"bonds_to_the_centre": [{"ligand": "H", "count": 3, "distances_Å": {"Y–H": 1.976}, "bond_order": 0.82, "relaxed_force_constant_N_per_m": 123, "ligand's_intrinsic_charge_e": -0.42}], "angles_degrees": {"H–Y–H": [117]}, "centre's_charge_e": {"intrinsic": 1.27, "Bader": 2.02}, "dipole_moment_D": 2.59, "highest_filled_level_eV": -7.07, "orbital_gap_eV": 4.99, "zero_point_energy_kJ_per_mol": 34.2, "entropy_at_298_K_J_per_mol_K": 244, "strongest_harmonic_infrared_bands_[cm⁻¹,km/mol]": [[182, 793], [568, 240], [1444, 1676], [1517, 18]], "atoms_Å": "Y 0.000 0.000 0.000; H -1.207 -0.602 -1.443; H 1.940 -0.274 -0.264; H -0.555 1.581 1.047"}}, {"species": "NH3", "name": "ammonia", "formula": "H3N", "smiles": "N", "spin": "singlet"}, {"species": "YH2(NH2)", "name": "amidodihydridoyttrium", "formula": "H4NY", "spin": "singlet", "starts_relaxed": {"by the learned potential": 24, "by DFT, until clearly higher": 3}, "in_PBE0-D3(BJ)": {"bonds_to_the_centre": [{"ligand": "H", "count": 2, "distances_Å": {"Y–H": 2.003}, "bond_order": 0.79, "relaxed_force_constant_N_per_m": 117, "ligand's_intrinsic_charge_e": -0.45}, {"ligand": "NH2", "count": 1, "distances_Å": {"Y–N": 2.108}, "bond_order": 1.07, "relaxed_force_constant_N_per_m": 259, "ligand's_intrinsic_charge_e": -0.41}], "angles_degrees": {"H–Y–H": [122], "H–Y–N": [119]}, "centre's_charge_e": {"intrinsic": 1.3, "Bader": 2.07}, "dipole_moment_D": 2.19, "highest_filled_level_eV": -6.66, "orbital_gap_eV": 4.98, "zero_point_energy_kJ_per_mol": 86.0, "entropy_at_298_K_J_per_mol_K": 289, "strongest_harmonic_infrared_bands_[cm⁻¹,km/mol]": [[467, 48], [538, 231], [621, 330], [1401, 854], [1452, 300]], "atoms_Å": "Y 0.000 0.000 0.000; H 0.309 -1.845 -0.715; H 1.338 1.467 -0.266; N -1.778 0.409 1.056; H -2.051 1.296 1.464; H -2.529 -0.241 1.256"}}, {"species": "H2", "name": "hydrogen", "formula": "H2", "smiles": "[H][H]", "spin": "singlet"}], "run_times": ["search over shapes, conformers and spins, with the learned potential OrbMol-v2, 4 runs (2 to 6 atoms): 10 to 23 s each on 4 vCPUs (AMD EPYC).", "PBE0-D3(BJ) relaxations and vibrations, in the DFT code, 4 runs (2 to 6 atoms): 3 to 108 s each on 4 vCPUs (AMD EPYC).", "single points in four functionals, with PBE0's charges and bond orders, in the DFT code, 5 runs (2 to 8 atoms): 10 to 68 s each on 4 vCPUs (AMD EPYC).", "PBE0 single points without and with spin–orbit coupling, in the DFT code, 5 runs (2 to 8 atoms): 3 to 8 s each on 4 vCPUs (AMD EPYC).", "CCSD(T) in a triple-zeta basis, and MP2 in a quadruple-zeta one, in the DFT code, 3 runs (2 to 4 atoms): 3 to 10 s each on 4 vCPUs (AMD EPYC).", "CCSD(T) in a triple-zeta basis, and MP2 in a quadruple-zeta one, in the DFT code, 2 runs (6 to 8 atoms): 14 to 15 s each on 8 vCPUs (AMD EPYC).", "search for the saddle point, with the learned potential OrbMol-v2 (8 atoms): 79 s on 4 vCPUs (AMD EPYC).", "PBE0-D3(BJ) saddle search and vibrations, in the DFT code (8 atoms): 185 s on 4 vCPUs (AMD EPYC)."]}